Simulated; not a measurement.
{"material": "amorphous Sr₄₈Si₄₇Ti₅ oxynitride with 27% N", "family": "silicate, aluminate and oxynitride glasses", "design": {"Al": 0, "Mg": 0, "Sr": 48, "La": 0, "Y": 0, "Sc": 0, "Ta": 0, "Ti": 5, "nitrogen": 27}, "nominal_atomic_percent": {"Sr": 20.52, "Si": 20.09, "Ti": 2.14, "O": 41.79, "N": 15.46}, "method": "A learned potential (a NEP fitted to r²SCAN) cooled 16 melts of about 401 atoms from 3731 K at 7 K/ps in LAMMPS. Anions were kept from pairing in the melts, and any percentage of N in the name is of the anions. The densities and neighbours are the potential's, at 300 K, over the 16 that stayed amorphous. The mean coordination counts the anions around a cation, which lie within 2.1 Å of Si, 3.3 Å of Sr and 2.55 Å of Ti, or 0.1 Å more for nitrogen. The neighbours are counted in the same way. The rest are means over small cells, which the potential quenched faster. r²SCAN in the DFT code relaxed the atoms without spin, in a cell whose volume the potential had set, and HSE06 was run on the result. A gap lies between a cell's highest filled and lowest empty levels at Γ, so tail and defect states count. The formation energy is from the elements' crystals and O₂ and N₂ molecules, with no correction. The quench is many orders of magnitude faster than any real melt's, and the glass has no hydrogen or pores, so a deposited film may be denser or lighter. This composition may crystallise, unmix or lose nitrogen when it is really melted.", "check_against_measurements": {"summary": "This method's density was compared with 56 measurements on bulk silicate, aluminate and oxynitride glasses, of which 23 were new after the potential's last refit. It was 4% low on average and 11% low at worst, in the only glass with Ta, and a change between two glasses was off by 3.7% (root mean square). Only one glass had Ti, and every one with nitrogen also had Mg, Sr, Sc, Y or La. The number density is the same quantity over the known mean mass, so it has the same errors. No deposited film was compared, and nor was any gap, formation energy or coordination number.", "properties": {"density": {"bar": "met", "least_change_taken_as_resolved": "8%"}, "number density": {"bar": "met", "least_change_taken_as_resolved": "8%"}}}, "density_g_per_cm3": {"mean": 3.692, "standard_error": 0.007}, "atoms_per_nm3": {"mean": 66.382, "standard_error": 0.131}, "mean_coordination": {"mean": 5.373, "standard_error": 0.019}, "formation_energy_ev_per_atom": {"mean": -2.62, "standard_error": 0.01}, "r2scan_gap_ev": {"mean": 2.955, "standard_error": 0.08}, "hse06_gap_ev": {"mean": 3.962, "standard_error": 0.05}, "each_glass_density_g_per_cm3": [3.66, 3.682, 3.706, 3.751, 3.675, 3.693, 3.724, 3.668, 3.702, 3.695, 3.685, 3.643, 3.656, 3.678, 3.729, 3.727], "neighbours": {"Si": {"O": {"number": 2.455, "distance_angstrom": 1.658}, "N": {"number": 1.545, "distance_angstrom": 1.721}}, "Sr": {"O": {"number": 5.258, "distance_angstrom": 2.659}, "N": {"number": 1.547, "distance_angstrom": 2.821}}, "Ti": {"O": {"number": 2.781, "distance_angstrom": 1.928}, "N": {"number": 1.752, "distance_angstrom": 1.964}}}, "small_cells": {"asked": 6, "relaxed": 6, "with_hse06": 6, "whose_relaxation_ended_early": 0, "with_crystalline_order": 0}, "run_times": ["a learned potential's quench at 7 K/ps in LAMMPS, 4 melts to a run, 4 runs (400 to 402 atoms): 3,900 to 4,089 s each on 4 vCPUs (AMD EPYC, Intel Xeon).", "a learned potential's quench of 6 small cells in LAMMPS (80 atoms): 230 s on 4 vCPUs (Intel Xeon).", "r²SCAN relaxation, 6 runs (77 to 80 atoms): 29 to 173 s each on 16 vCPUs (AMD EPYC, Intel Xeon).", "r²SCAN single point, 6 runs (77 to 80 atoms): 6 to 10 s each on 16 vCPUs (AMD EPYC).", "HSE06 single point, 6 runs (77 to 80 atoms): 14 to 61 s each on 16 vCPUs (AMD EPYC, Intel Xeon)."]}